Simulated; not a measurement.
{"formula": "Cs3SrAs2O6", "space_group": "P-3m1", "property": "magnetic ground state among collinear orders", "method": {"name": "r²SCAN", "program": "dft", "known_error": "On oxides and halides that come out as metals without a U in our tests, it told rightly whether a magnet has a net moment or is an antiferromagnet in 25 of 44, and gave moments to 32 of 38 that have no magnetic order. Its competing phases and elements may have used any of our builds. Put on one zero, their energies agreed within 0.13 meV per atom in nine of ten, but about one magnetic run in fifty ended in another state."}, "notes": ["The moments are spins alone, and a site's is that within a sphere whose radius is about 0.4 of its atom's shortest bond.", "Without a U, r²SCAN can turn an insulating oxide or halide with moments into a metal.", "r²SCAN can give a metal moments that are too large, or that the real one lacks, and can choose the wrong order."], "caution": "Some of these results are doubtful; see the notes after them.", "structure": {"cell": {"a": 6.316, "c": 7.781}, "sites": [["Cs", "1a", 0, 0, 0], ["Cs", "2d", "1/3", "2/3", 0.3198], ["Sr", "1b", 0, 0, 0.5], ["As", "2d", "1/3", "2/3", 0.7738], ["O", "6i", 0.1873, 0.8127, 0.6869]], "relaxed_in": "r²SCAN", "starting_structure": "a calculated one from the Alexandria database"}, "values": {"magnetic_order": "ferromagnetic", "kind_of_order_is_decided_in_this_method": false, "net_moment_μB_per_formula_unit": 1.0, "magnetisation_T": 0.043, "site_moments_μB": {"O": 0.09}, "spin_polarisation_at_fermi_level_percent": -100, "whole_band_gap_of_the_insulating_spin_eV": 4.04, "list_of_orders": [{"order": "parallel spins", "energy_meV_per_magnetic_atom": 0}, {"order": "no moments", "energy_meV_per_magnetic_atom": 16.4}]}, "ground_state": {"method": "r²SCAN", "program": "dft", "energy_above_hull_meV_per_atom": 82}, "notes_on_the_results": {"notes": ["By their coarse meshes of k-points, the list's energies can be several meV off.", "The polarisation is averaged over about 0.1 eV, and is negative since it favours the minority spin.", "The magnetic order is undecided, since a rougher run with opposed spins, which are slight within the atomic spheres, ended near or below parallel spins and wasn't followed up. The values are for the lowest of the other states.", "No state is clearly lower than this one, of those found from eight collinear starts. The list's distances and energies, per O, are from rougher runs with fewer k-points, on the structure relaxed from parallel spins. With the full k-points, and relaxed only where that promised a gain, the best other state lies 16.4 meV per O higher. One rougher run, whose opposed spins are slight within the atomic spheres, ended 1.7 meV per O above parallel spins, and isn't counted among the other states. So parallel spins may lead by less or not at all.", "The ground state's Fermi level lies about 0.3 eV below a gap of about 3.4 eV, with 1 hole between them for every 12 atoms. It is a half-metal, with its gap in the majority spin."]}}